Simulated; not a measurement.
{"formula": "Ga5P3Te2S", "space_group": "Pmm2", "property": "Raman spectrum", "method": {"name": "harmonic modes at Γ, from force constants, Born charges and Raman tensors by perturbation theory in r²SCAN, with Placzek's formula for a powder's areas at 532 nm and 300 K, off resonance", "program": "The DFT code, with our own scripts for the modes, their symmetries and their areas", "known_error": "In our tests on 40 insulators, half of 110 measured Raman lines were met within 1.4%, and nine in ten within 7%; the line of largest area was the one that is measured strongest in 8 of 10 crystals (whose spectra we took from memory), and no efficiency was set against a measured one."}, "notes": ["Strongest means of largest area. Widths aren't calculated, and a narrow line may stand taller.", "Only a few kinds of bond are examined in naming a mode's motion, so it may also stretch others.", "Stability away from Γ wasn't calculated.", "The values leave out spin–orbit coupling."], "caution": "Some of these results are doubtful; see the notes after them.", "structure": {"cell": {"a": 3.966, "b": 11.694, "c": 5.599}, "sites": [["Ga", "1a", 0, 0, 0], ["Ga", "2g", 0, 0.3396, 0.0405], ["Ga", "2h", 0.5, 0.1565, 0.4978], ["P", "1c", 0.5, 0, 0.7597], ["P", "2g", 0, 0.1634, 0.2579], ["Te", "2h", 0.5, 0.3485, 0.7338], ["S", "1b", 0, 0.5, 0.2634]], "relaxed_in": "r²SCAN", "starting_structure": "a calculated one, made by putting other elements into a structure from the Materials Project or the Crystallography Open Database and relaxing it with the learned potential PET-OMat"}, "values": {"lines_allowed_by_symmetry": 30, "strongest_line_cm-1": 104, "strongest_line_percent_of_area": 38, "strongest_line_efficiency_1e-9_per_cm_per_sr": 5000, "total_efficiency_1e-9_per_cm_per_sr": 13000, "lines": [{"frequency_cm-1": 46, "symmetry": "A2", "area_percent_of_strongest": null, "kinetic_energy_and_motion": "Te 57%, Ga 39%"}, {"frequency_cm-1": 61, "symmetry": "B2", "area_percent_of_strongest": 22, "kinetic_energy_and_motion": "Te 57%, Ga 36%"}, {"frequency_cm-1": 69, "symmetry": "B1", "area_percent_of_strongest": "<1", "kinetic_energy_and_motion": "Ga 60%, Te 24%, P 15%"}, {"frequency_cm-1": 87, "symmetry": "B2", "area_percent_of_strongest": "<1", "kinetic_energy_and_motion": "Ga 60%, Te 28%"}, {"frequency_cm-1": 90, "symmetry": "B1", "area_percent_of_strongest": 10, "kinetic_energy_and_motion": "S 93%"}, {"frequency_cm-1": 93, "symmetry": "A2", "area_percent_of_strongest": "<1", "kinetic_energy_and_motion": "Ga 75%, P 19%"}, {"frequency_cm-1": 94, "symmetry": "A1", "area_percent_of_strongest": 7, "kinetic_energy_and_motion": "Ga 51%, Te 35%"}, {"frequency_cm-1": 104, "symmetry": "A1", "area_percent_of_strongest": 100, "kinetic_energy_and_motion": "Te 63%, Ga 30%"}, {"frequency_cm-1": 105, "symmetry": "B1", "area_percent_of_strongest": "<1", "kinetic_energy_and_motion": "Ga 80%, P 18%"}, {"frequency_cm-1": 130, "symmetry": "B2", "area_percent_of_strongest": "<1", "kinetic_energy_and_motion": "Ga 73%, P 15%"}, {"frequency_cm-1": 144, "symmetry": "B2", "area_percent_of_strongest": "<1", "kinetic_energy_and_motion": "Ga 70%"}, {"frequency_cm-1": 145, "symmetry": "A1", "area_percent_of_strongest": 10, "kinetic_energy_and_motion": "Ga 75%, S 16%"}, {"frequency_cm-1": 183, "symmetry": "A1", "area_percent_of_strongest": 44, "kinetic_energy_and_motion": "Ga 56%, Te 26%"}, {"frequency_cm-1": 187, "symmetry": "B1", "area_percent_of_strongest": 3, "kinetic_energy_and_motion": "Ga 61%, Te 38%"}, {"frequency_cm-1": 188, "symmetry": "A2", "area_percent_of_strongest": "<1", "kinetic_energy_and_motion": "Ga 63%, Te 36%"}, {"frequency_cm-1": 199, "symmetry": "B2", "area_percent_of_strongest": "<1", "kinetic_energy_and_motion": "Ga 51%, Te 43%"}, {"frequency_cm-1": 211, "symmetry": "B2", "area_percent_of_strongest": "<1", "kinetic_energy_and_motion": "Ga 85%"}, {"frequency_cm-1": 218, "symmetry": "A1", "area_percent_of_strongest": 29, "kinetic_energy_and_motion": "Ga 59%, Te 36%"}, {"frequency_cm-1": 233, "symmetry": "A1", "area_percent_of_strongest": 7, "kinetic_energy_and_motion": "Ga 96%"}, {"frequency_cm-1": 323, "symmetry": "B2", "area_percent_of_strongest": 1, "kinetic_energy_and_motion": "P 87%; stretches Ga–P"}, {"frequency_cm-1": 326, "symmetry": "A1", "area_percent_of_strongest": 5, "kinetic_energy_and_motion": "S 57%, Ga 32%; stretches Ga–S"}, {"frequency_cm-1": 334, "symmetry": "A2", "area_percent_of_strongest": "<1", "kinetic_energy_and_motion": "P 78%, Ga 22%; stretches Ga–P"}, {"frequency_cm-1": 336, "symmetry": "B1", "area_percent_of_strongest": "<1", "kinetic_energy_and_motion": "P 81%, Ga 19%; stretches Ga–P"}, {"frequency_cm-1": 338, "symmetry": "B1", "area_percent_of_strongest": 1, "kinetic_energy_and_motion": "P 73%, Ga 27%; stretches Ga–P"}, {"frequency_cm-1": 342, "symmetry": "B2", "area_percent_of_strongest": 3, "kinetic_energy_and_motion": "P 69%, Ga 24%; stretches Ga–P"}, {"frequency_cm-1": 342, "symmetry": "A1", "area_percent_of_strongest": 3, "kinetic_energy_and_motion": "P 85%; stretches Ga–P"}, {"frequency_cm-1": 352, "symmetry": "A1", "area_percent_of_strongest": 6, "kinetic_energy_and_motion": "P 71%, Ga 23%; stretches Ga–P"}, {"frequency_cm-1": 372, "symmetry": "B2", "area_percent_of_strongest": 1, "kinetic_energy_and_motion": "P 49%, S 31%, Ga 19%; stretches Ga–P and Ga–S"}, {"frequency_cm-1": 375, "symmetry": "A1", "area_percent_of_strongest": 3, "kinetic_energy_and_motion": "P 83%, Ga 16%; stretches Ga–P"}, {"frequency_cm-1": 383, "symmetry": "B2", "area_percent_of_strongest": 2, "kinetic_energy_and_motion": "P 39%, S 37%, Ga 23%; stretches Ga–P and Ga–S"}], "optical_modes_by_where_symmetry_allows_them": {"Raman": "4A2", "Raman and infrared": "10A1 + 6B1 + 10B2"}, "mean_electronic_permittivity": 9.14}, "ground_state": {"method": "r²SCAN", "program": "dft", "energy_above_hull_meV_per_atom": 46, "magnetic_order": "none"}, "notes_on_the_results": {"notes": ["Its lines under 50 cm⁻¹ aren't counted among the strongest, in the shares or in the efficiencies. They lie close to the laser's own line, and their areas go nearly as the inverse square of an unsure frequency. As calculated, and in percent of the strongest line above 50 cm⁻¹, the area is 4 at 46 cm⁻¹.", "In the vibration at 104 cm⁻¹, with the largest move of an atom taken as 0.1 Å, the first-order changes of length include −0.01 to +0.03 Å for Ga–P (2.34 to 2.40 Å long, and changing most at 2.34) and +0.01 to +0.02 Å for Ga–Te (2.61 to 2.63 Å long).", "For the three strongest lines above 50 cm⁻¹, the sites with at least 15% of the kinetic energy are: Te (63%) and Ga3 (23%) in the A1 line at 104 cm⁻¹; Ga2 (32%) and Te (26%) in the A1 line at 183 cm⁻¹; Ga3 (54%) and Te (36%) in the A1 line at 218 cm⁻¹. An element's sites are numbered in the structure's order.", "With a least direct gap of only 1.34 eV in r²SCAN, the Raman strengths are rough, and in our test a gap of 1.2 eV gave ZnO the wrong strongest line. They grow fast as a gap narrows, so any error in the gap shows in them, and a laser of 2.33 eV that is near the real gap, or above it, gives other strengths, by resonance.", "Polar modes are given at their transverse frequencies, with only the Raman area that is scattered within about 15 cm⁻¹ of those. Their longitudinal and oblique waves scatter at other frequencies, up to 392 cm⁻¹, and are left out of the lines, the total and the shares.", "The remaining notes are on the crystal's structure and ground state.", "Without spin–orbit coupling, a narrow gap in r²SCAN of a compound of Sb, Te, Hg or Tl can be too wide as well as too narrow."]}, "run_times": {"this_property": ["r²SCAN DFPT Γ-point phonons, permittivity and Born charges with their ground state (11 atoms, 100 k-points, 650-point k-mesh for the density and further k-points of its own for the field's response): 1.9 min on 16 vCPUs (AMD EPYC).", "r²SCAN DFPT Raman tensors and χ⁽²⁾ with their ground state (11 atoms, 48 k-points, 700-point k-mesh for the density and further k-points of its own for the field's response): 11 min on 16 vCPUs (AMD EPYC).", "Together these used 3.5 vCPU-hours."]}}